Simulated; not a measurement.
{"formula": "Rb4U3SnO12", "space_group": "Im-3m", "property": "Bader charges", "method": {"name": "r²SCAN, with Bader's analysis of the density", "program": "our DFT code", "known_error": "In our tests on over 100 crystals, our DFT code's and VASP's mean charges of an element differed by 0.01 e in the median, and by about 0.3 e at most, in perchlorates, where our DFT code's match a calculation with all the electrons."}, "notes": ["Sites are numbered by element in the order of the structure's list, and are given only where an element's atoms differ by 0.05 e or more.", "A Bader charge is not an oxidation state: in a salt it's usually smaller, and in an alloy it also counts how the atoms share the space.", "Our own script averages the atoms' charges, and gives any maximum of the density on a bond between two like atoms of a non-metal or metalloid to those atoms.", "The values leave out spin–orbit coupling.", "The remaining notes are on the crystal's structure and ground state.", "Where empty 5f levels set the gap, that in r²SCAN can be far narrower than a hybrid functional's, and we haven't tested it against measurement.", "With spin–orbit coupling a gap in r²SCAN is usually too narrow, so it needn't be nearer the real one than the gap without."], "values": {"mean_charges_e": {"Rb": 0.86, "U": 2.96, "Sn": 1.57, "O": -1.16}, "charges_of_unlike_sites_e": {"O1": -1.19, "O2": -1.12}, "mean_basin_volumes_Å3": {"Rb": 23.0, "U": 14.3, "Sn": 18.3, "O": 15.0}}, "structure": {"cell": {"a": 8.737}, "sites": [["Rb", "8c", 0.25, 0.25, 0.25], ["U", "6b", 0, 0.5, 0.5], ["Sn", "2a", 0, 0, 0], ["O", "12d", 0.25, 0, 0.5], ["O", "12e", 0.2774, 0, 0]], "relaxed_in": "r²SCAN", "starting_structure": "a calculated one from the Alexandria database"}, "ground_state": {"method": "r²SCAN", "program": "our DFT code", "energy_above_hull_meV_per_atom": 79, "magnetic_order": "none"}, "run_times": {"this_property": ["Our DFT code, r²SCAN single point with Bader charges (20 atoms, 5×5×5 k-mesh): 32 s on 4 vCPUs (Intel Xeon)."]}}